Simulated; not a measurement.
{"formula": "Pd4Pt7Cu", "space_group": "P-3m1", "property": "electric field gradients and quadrupole couplings", "method": {"name": "r²SCAN", "program": "dft", "known_error": "In our tests on 74 crystals, none a known magnet or with a U, 83 quadrupole couplings lay typically 10% from the measured ones, but small ones can be far off, and in four salts with nearly degenerate d orbitals Fe's Mössbauer splittings were mostly 1.6 to 3 times too large."}, "notes": ["Spin–orbit coupling is left out, which can move the gradients at and beside Pt. In our tests it moved some heavy elements' by next to nothing, and Bi's in Bi₂Se₃ by over half.", "The gradients are those of the magnetic state, whose order, uneven filling of the orbitals or slight distortion can give a site a gradient or an asymmetry that the structure's symmetry forbids."], "caution": "Some of these results are doubtful; see the notes after them.", "values": {"sites": null}, "structure": {"cell": {"a": 2.754, "c": 27.173}, "sites": [["Pd", "2d", "1/3", "2/3", 0.0842], ["Pd", "2d", "1/3", "2/3", 0.3379], ["Pt", "1a", 0, 0, 0], ["Pt", "2c", 0, 0, 0.2537], ["Pt", "2d", "1/3", "2/3", 0.5768], ["Pt", "2d", "1/3", "2/3", 0.8319], ["Cu", "1b", 0, 0, 0.5]], "relaxed_in": "r²SCAN", "starting_structure": "a calculated one from the Alexandria database"}, "ground_state": {"method": "r²SCAN", "program": "dft", "energy_above_hull_meV_per_atom": 22, "magnetic_order": "ferromagnetic", "kind_of_order_is_decided_in_this_method": false}, "notes_on_the_results": {"notes": ["The gradients are for atoms at rest. Vzz is the tensor's principal value of largest size, in 10²¹ V/m², and η its asymmetry. A site's number counts its element's sites in the structure's order. None is given as a value, since a gradient at Pt didn't settle.", "The gradient at Pt1 didn't settle, since its Vzz of about +0.55 changes by 1.19 on a coarser mesh of k-points.", "The gradient at Pt2 didn't settle, since its Vzz of about −1.53 changes by 0.88 on a coarser mesh of k-points.", "The gradient at Pt3 didn't settle, since its Vzz of about −0.98 changes by 1.05 on a coarser mesh of k-points.", "The gradient at Pt4 didn't settle, since its Vzz of about −0.82 changes by 1.31 on a coarser mesh of k-points.", "Vzz at other sites: Pd1 +0.13, Pd2 −0.53, Cu −2.22. Vzz at Pd1 is unsure, since it changes much with the k-points.", "At another element's site that isn't called unsure, a coarser mesh of k-points may change the gradient by up to a quarter, or by 0.04 × 10²¹ V/m² where it is small.", "The remaining notes are on the crystal's structure and ground state.", "The magnetic order is undecided, since the lowest states are too close to rank with confidence. DFT often gives a metal weak moments that the real one lacks, so this one's may not be real.", "The moments vanish in a run with spin–orbit coupling, so the magnetic order that is given may exist only without it."]}, "run_times": {"this_property": ["r²SCAN single point with electric field gradients, 2 runs (12 atoms, spin-polarised, 800 eV cutoff): 88 s (648 k-points) and 2.7 min (1,152 k-points) on 16 vCPUs (AMD EPYC)."]}}